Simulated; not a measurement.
{"formula": "La3Ni2Cu9", "space_group": "Immm", "property": "optical response and colour of a metal", "method": {"name": "r²SCAN", "program": "dft", "known_error": "In our tests on 21 metals, its reflectance near 633 nm missed the measured one by 4 percentage points in the median, but by 19 to 28 in copper, TiN and AuAl₂, and in an earlier test by 38 in VN."}, "notes": ["The spectrum is that of independent particles, without local fields or spin–orbit coupling. The free electrons' damping isn't calculated, but taken as 0.1 eV. The transitions between bands are smeared by 0.1 eV, and their lifetimes, which would smooth peaks and dips, are left out.", "A reflectance is a flat surface's at normal incidence, and the colour is that of its mirror reflection in daylight. They and ε are means over polarisations. The film is free-standing and has that mean ε, and the sunlight is AM1.5G. The sphere is far smaller than the wavelength, and a value for a range is a mean over photon energy.", "r²SCAN puts the filled d bands of Cu too high, so any transitions from them begin too low, in a true metal by some tenths of an eV. r²SCAN misplaces the f levels of La, so the transitions from or to them are unreliable.", "The lowest plasmon is taken as the first energy at which ε₁ rises through zero with an ε₂ under 2, or under 5 if that zero is sharp. The strongest peak of energy loss can lie far higher. Over 8 eV ε₁ often grazes zero, so the plasmon can be many eV wide, and another zero could have counted. Its energy hasn't been tested against measurement."], "structure": {"cell": {"a": 4.159, "b": 9.108, "c": 12.188}, "sites": [["La", "2a", 0, 0, 0], ["La", "4i", 0, 0, 0.3079], ["Ni", "4h", 0, 0.1927, 0.5], ["Cu", "2d", 0.5, 0, 0.5], ["Cu", "8l", 0, 0.2782, 0.1118], ["Cu", "8l", 0, 0.345, 0.3271]], "relaxed_in": "r²SCAN", "starting_structure": "a calculated one from the Alexandria database"}, "values": {"unscreened_plasma_energy_of_free_electrons_eV": 3.53, "least_unscreened_plasma_energy_over_polarisations_eV": 2.64, "polarisation_of_plasmon_and_onset": "along a", "lowest_plasmon_eV": 12.08, "interband_onset_eV": null, "reflectance_percent": {"450 nm": 51, "550 nm": 53, "633 nm": 59, "650 nm": 60}, "permittivity_at_633_nm": {"ε1": -5.6, "ε2": 17}, "interband_ε2": {"0.5 eV": 85, "0.75 eV": 54, "1 eV": 42, "1.25 eV": 30, "1.5 eV": 23, "2 eV": 16, "3 eV": 12, "5 eV": 6.1}, "plasmonic_quality_−ε1/ε2_at_633_nm": 0.33, "colour_CIELAB": {"L*": 79, "a*": 2, "b*": 3, "C*": 4}, "sunlight_absorbed_by_an_opaque_piece_percent": 38, "daylight_through_a_10_nm_film_percent": 28, "width_of_hyperbolic_range_eV": 0.0, "absorption_of_a_small_sphere_in_water_um2_per_um3": {"400 to 700 nm": 18, "700 to 1350 nm": 5.0}, "mean_interband_ε2_from_800_to_2500_nm": 43}, "ground_state": {"method": "r²SCAN", "program": "dft", "energy_above_hull_meV_per_atom": 48, "magnetic_order": "none"}, "notes_on_the_results": {"notes": ["The free electrons' plasma energy is 3.53 eV (4.5 along a, 2.6 along b and 3.2 along c). The plasmon is given for light polarised along a, where the crystal conducts best. That polarisation's ε₁ first rises through zero at 8.57 eV, but with an ε₂ of 2.2 that is too damped to count as a plasmon. With such a loss a zero counts only if its width is under a fifth of its energy, and this one's width is 5.93 eV. The lowest zero that is sharp, or has little loss, is the plasmon at 12.08 eV.", "For light polarised along a, the ε₂ of the transitions between bands is already over 1 at 0.3 eV, the lowest energy that is looked at, so no onset is given. A clear window, in which it stays under 1 just above the plasmon, is looked for only where the plasmon lies under 5 eV.", "At 633 nm, depending on the polarisation, it reflects 61% along a, 55% along b and 60% along c, a contrast of 6 points.", "The absorption of a small sphere of it in water has no strong, clear peak between 0.5 and 5 eV, but rises to 85 μm² per μm³ by 5 eV. The sphere's plasmon needs ε₁ near −3.5 and a small ε₂."]}, "run_times": {"this_property": ["r²SCAN single point with independent-particle optics (14 atoms, 288 k-points, 144-point k-mesh for the optics, 237 bands, k·p interpolation between the k-points): 5.4 min on 4 vCPUs (AMD EPYC)."]}}